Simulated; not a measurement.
{"formula": "Ca4P2Te", "space_group": "I-42d", "property": "Pockels effect", "method": {"name": "r²SCAN perturbation theory for χ⁽²⁾, the Raman tensors and the Born charges, and r²SCAN+rVV10 finite displacements for the vibrations at Γ, in a clamped cell at 0 K and at low optical frequency", "program": "The DFT code, with our own scripts for combining those by Veithen, Gonze and Ghosez's formula", "known_error": "In our tests on ten bulk crystals with gaps over 1.5 eV in r²SCAN, a main entry was typically 16% from the measured one and 0.6 to 1.3 times it, but three or four times off against films of AlN and GaN, and other entries were rougher."}, "notes": ["r is in Voigt's notation, with x, y and z along a, b and c. Symmetry gives the entries that aren't listed, and all change sign in the inverted crystal.", "Each largest value is over all polarisations of the light and directions of the field. The field's sense, which isn't given, is the one that makes r positive, and its parts' signs follow that.", "A field E changes the refractive index n by −n³rE/2.", "A direction in square brackets is a lattice vector's.", "The values leave out spin–orbit coupling.", "The remaining notes are on the crystal's structure and ground state.", "The gap in r²SCAN+rVV10 is typically 20 to 30% too narrow, by our tests."], "values": {"largest_r_pm_per_V": 1.46, "largest_n3r_pm_per_V": 30.7, "largest_n3r_over_the_permittivity_along_the_field_pm_per_V": 1.71, "of_the_largest_r": {"light_polarised": "at θ = 52° from z and φ = 45° from x", "field": "at θ = 61° from z and φ = 45° from x", "electrons_part_pm_per_V": 0.4, "ions_part_pm_per_V": 1.06, "clamped_permittivity_along_the_field": 18.4, "vibrations_that_give_most": [{"frequency_cm-1": 141, "part_pm_per_V": 0.51, "kinetic_energy": "51% on P and 48% on Ca"}]}, "of_the_largest_n3r_over_the_permittivity": {"light_polarised": "along [111]", "field": "at θ = 46° from z and φ = 45° from x", "refractive_index": 2.761, "r_pm_per_V": 1.42, "electrons_part_pm_per_V": 0.4, "ions_part_pm_per_V": 1.02, "clamped_permittivity_along_the_field": 17.5, "vibrations_that_give_most": [{"frequency_cm-1": 141, "part_pm_per_V": 0.41, "kinetic_energy": "51% on P and 48% on Ca"}, {"frequency_cm-1": 88, "part_pm_per_V": 0.14, "kinetic_energy": "93% on Ca"}]}, "r_pm_per_V": {"r41": -1.31, "r63": -1.15}, "electrons_parts_pm_per_V": {"r41": -0.35, "r63": -0.35}, "ions_parts_pm_per_V": {"r41": -0.97, "r63": -0.8}, "refractive_indices_for_light_polarised": {"across c": 2.755, "along c": 2.771}}, "structure": {"cell": {"a": 8.96, "c": 8.887}, "sites": [["Ca", "16e", 0.0725, 0.1725, 0.3199], ["P", "8d", 0.3721, 0.25, 0.125], ["Te", "4a", 0, 0, 0]], "relaxed_in": "r²SCAN+rVV10", "starting_structure": "a guess, made by putting other elements into another crystal's structure, and relaxing or resizing it with learned potentials"}, "ground_state": {"method": "r²SCAN+rVV10", "program": "dft", "energy_above_hull_meV_per_atom": 0, "magnetic_order": "none"}, "notes_on_the_results": {"notes": ["The electrons' response keeps r²SCAN's own gap, which is about 2.0 eV on its k-mesh, though a mesh can miss the band edges. The cell is clamped, as above its acoustic resonances, so the part that a piezoelectric strain adds is left out.", "The product n³r is largest for about the same light and field as r."]}, "run_times": {"this_property": ["r²SCAN DFPT Raman tensors and χ⁽²⁾ with their ground state (14 atoms, 3×3×3 k-mesh, further k-points of its own for the field's response): 1.9 min on 16 vCPUs (AMD EPYC).", "r²SCAN+rVV10 finite-difference Γ-point phonons with their ground state (14 atoms, 45 k-points): 60 s on 16 vCPUs (AMD EPYC).", "r²SCAN DFPT permittivity and Born charges with their ground state (14 atoms, 45 k-points, further k-points of its own for the field's response): 17 s on 16 vCPUs (AMD EPYC).", "Together these used 51 vCPU-minutes."]}}